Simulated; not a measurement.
{"formula": "Gd2ZnTiO6", "space_group": "P2_1/c", "property": "altermagnetism and spin splitting", "method": {"name": "r²SCAN", "program": "dft", "known_error": "Its classing of a given order agreed with a second analysis for all 137 antiferromagnets in our tests, so it is as sure as the calculated order and structure."}, "notes": ["The remaining notes are on the crystal's structure and ground state.", "In a wide-gap oxide of Ti, V, Nb, Ta, Mo or W, the gap in r²SCAN is typically 0 to 15% below the measured edge of absorption, by our tests.", "r²SCAN can choose the wrong magnetic order, or give one to a crystal that really has none."], "structure": {"cell": {"a": 5.356, "b": 5.66, "c": 9.328, "beta": 124.57}, "sites": [["Gd", "4e", 0.2311, 0.0666, 0.7484], ["Zn", "2a", 0, 0, 0], ["Ti", "2d", 0.5, 0, 0.5], ["O", "4e", 0.1508, 0.1862, 0.4472], ["O", "4e", 0.2581, 0.7074, 0.4414], ["O", "4e", 0.3662, 0.0382, 0.2576]], "relaxed_in": "r²SCAN", "starting_structure": "a calculated one from the Materials Project"}, "values": {"is_altermagnet": false, "largest_spin_moment_within_a_sphere_μB": 6.85, "best_other_order_less_best_altermagnet_meV_per_magnetic_atom": -0.6}, "ground_state": {"method": "r²SCAN", "program": "dft", "energy_above_hull_meV_per_atom": 18, "magnetic_order": "antiferromagnetic"}, "notes_on_the_results": {"notes": ["In the calculated order, spins are opposed in all of the Gd–Gd pairs at 3.77 Å and in all at 3.89 Å. The real crystal's pattern can be another.", "It isn't an altermagnet, since an inversion takes one spin's atoms to the other's, which makes the two spins' bands the same at every k-point. Of the orders that were searched, the best altermagnet lies 0.6 meV per Gd higher. That compares the best order of each sort on the structure and k-points of the search's rougher runs, and so leaves out what each gains by relaxing."]}}